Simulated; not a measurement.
{"formula": "Y2Ni3RhGe4", "space_group": "P-4m2", "property": "relaxed structure and formation energy", "method": {"name": "r²SCAN", "program": "dft", "known_error": "On magnetic metals in our tests, it missed measured formation enthalpies by 0.08 eV per atom and volumes by 2% on average. Its competing phases and elements may have used any of our builds. Put on one zero, their energies agreed within 0.13 meV per atom in nine of ten, but about one magnetic run in fifty ended in another state."}, "notes": ["A learned potential took the relaxation's first steps, and DFT finished it. No distortion of lower symmetry was looked for, except any that an order of spins or orbitals brings, so the crystal may be unstable against one.", "The hull is built from a list of measured and predicted phases of these elements, in the same method. Most of those were relaxed by a learned potential and then loosely by DFT, which in a few left the potential's cell as it was.", "In our tests the cohesive energies of 22 transition metals missed by 0.4 eV per atom on average, and a compound carries its elements' errors in proportion.", "The states at the Fermi level are averaged over about 0.1 eV.", "A label such as Ni1 counts that element's sites, in the structure's order.", "The formation energy is relative to hcp Y (ferromagnetic in r²SCAN, unlike the real metal; the moments lower that metal by about 40 meV per Y atom), ferromagnetic fcc Ni, fcc Rh and diamond Ge.", "Our list of phases has no other structure of this formula, so none was compared."], "caution": "Some of these results are doubtful; see the notes after them.", "structure": {"cell": {"a": 4.056, "c": 9.793}, "sites": [["Y", "2g", 0, 0.5, 0.2561], ["Ni", "1a", 0, 0, 0], ["Ni", "2g", 0, 0.5, 0.6237], ["Rh", "1b", 0.5, 0.5, 0], ["Ge", "1c", 0.5, 0.5, 0.5], ["Ge", "1d", 0, 0, 0.5], ["Ge", "2g", 0, 0.5, 0.8615]], "relaxed_in": "r²SCAN", "before_relaxation": {"source": "a calculated one from the Alexandria database", "space_group": "P-4m2", "cell": {"a": 4.086, "c": 9.896}, "sites": [["Y", "2g", 0, 0.5, 0.2561], ["Ni", "1a", 0, 0, 0], ["Ni", "2g", 0, 0.5, 0.6249], ["Rh", "1b", 0.5, 0.5, 0], ["Ge", "1c", 0.5, 0.5, 0.5], ["Ge", "1d", 0, 0, 0.5], ["Ge", "2g", 0, 0.5, 0.8611]]}}, "values": {"formation_energy_eV_per_atom": -0.769, "energy_above_hull_meV_per_atom": 7, "cohesive_energy_eV_per_atom": 5.08, "band_gap_eV": 0.0, "states_at_fermi_level_per_eV_per_atom": 0.43, "unenhanced_sommerfeld_coefficient_mJ_per_K2_per_mol_of_atoms": 1.01, "density_g_per_cm3": 7.7, "volume_Å3_per_atom": 16.11, "magnetic_order": "antiferromagnetic", "kind_of_order_is_decided_in_this_method": false, "net_moment_μB_per_formula_unit": 0.0, "dimensions_of_bonding": 3, "is_polar": false, "nearest_neighbours_Å": {"Ni–Ge": 2.33, "Rh–Ge": 2.44, "Y–Ge": 3.09}, "neighbours": {"Y": "8 Ge (4 at 3.09 and 4 at 3.13 Å), 6 Ni (4 at 3.10 and 2 at 3.23 Å) and 2 Rh at 3.23 Å", "Ni1": "4 Ge at 2.44 Å, 4 Rh at 2.87 Å and 4 Y at 3.23 Å", "Ni2": "5 Ge (1 at 2.33 and 4 at 2.36 Å) and 4 Y at 3.10 Å", "Rh": "4 Ge at 2.44 Å, 4 Ni at 2.87 Å and 4 Y at 3.23 Å", "Ge1 and Ge2": "4 Ni at 2.36 Å, 4 Ge at 2.87 Å and 4 Y at 3.13 Å [distorted cuboctahedron]", "Ge3": "3 Ni (1 at 2.33 and 2 at 2.44 Å), 2 Rh at 2.44 Å and 4 Y at 3.09 Å"}, "shortest_distances_of_other_pairs_Å": {"Ni–Ni": 3.75}, "lowest_mixture_of_other_formulas": [{"formula": "YNi2Ge2", "space_group": "I4/mmm", "share_of_atoms": 0.75, "formation_energy_eV_per_atom": -0.717, "structure_is_from": "the Materials Project"}, {"formula": "YRh2Ge2", "space_group": "I4/mmm", "share_of_atoms": 0.25, "formation_energy_eV_per_atom": -0.955, "structure_is_from": "the Materials Project"}], "energy_above_that_mixture_meV_per_atom": 7}, "notes_on_the_results": {"notes": ["The magnetic order is undecided, since the lowest states are too close to rank with confidence. DFT often gives a metal weak moments that the real one lacks, so this one's may not be real."]}, "run_times": {"relaxation_and_ground_state": ["The learned potential PET-OMat, first guess at the structure, which DFT may not use (10 atoms): 11 s on 4 vCPUs (AMD EPYC).", "r²SCAN single point, 10 runs: from 12 s (10 atoms, 196 k-points, light settings) to 51 s (20 atoms, 108 k-points, spin-polarised, light settings) on 4 vCPUs (AMD EPYC), summing to 4.7 min.", "r²SCAN single point, 5 runs (spin-polarised): from 19 s (10 atoms, 576 k-points) to 53 s (40 atoms, 72 k-points, light settings) on 16 vCPUs (AMD EPYC), summing to 3.0 min.", "r²SCAN relaxation, 4 runs (spin-polarised, 5 steps): from 24 s (10 atoms, 256 k-points) to 72 s (20 atoms, 288 k-points) on 16 vCPUs (AMD EPYC), summing to 3.1 min.", "r²SCAN single point, 2 runs (spin-polarised, light settings): 82 s (20 atoms, 128 k-points) and 4.6 min (40 atoms, 50 k-points) on 16 vCPUs (AMD EPYC).", "r²SCAN single point with band energies (20 atoms, 288 k-points, bands at 88 k-points, spin-polarised): 75 s on 16 vCPUs (AMD EPYC).", "Together these used 3.9 vCPU-hours."]}}